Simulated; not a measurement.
{"formula": "Mg2Co5CuB2", "space_group": "Pbam", "property": "altermagnetism and spin splitting", "method": {"name": "r²SCAN", "program": "The DFT code and BoltzTraP2 26.3.1", "known_error": "Its classing of a given order agreed with a second analysis for all 137 antiferromagnets in our tests, and r²SCAN overstated the largest splitting by 40% in the one metal that we set against photoemission (Yang et al., arXiv:2405.12575)."}, "notes": ["These values belong to the calculated collinear order, which may well not be the real one, and another order would have others.", "The remaining notes are on the crystal's structure and ground state.", "r²SCAN puts the magnetic metals Cr, Fe and Co too low in energy beside many of their compounds, so one that has been made can seem unstable, most of all where that element is among its competing phases.", "r²SCAN can give a metal moments that are too large, or that the real one lacks, and can choose the wrong order."], "caution": "Some of these results are doubtful; see the notes after them.", "values": {"is_altermagnet": true, "largest_spin_moment_within_a_sphere_μB": 1.15, "wave_type": "d", "mean_splitting_in_the_top_1_eV_of_filled_states_eV": 0.021, "mean_splitting_in_the_bottom_1_eV_of_empty_states_eV": 0.035, "largest_splitting_in_those_filled_states_eV": 0.213, "largest_spin_polarisation_of_a_current_percent": 25, "is_clearly_below_other_sorts_of_order": false, "best_other_order_less_best_altermagnet_meV_per_magnetic_atom": null}, "structure": {"cell": {"a": 8.447, "b": 8.925, "c": 2.841}, "sites": [["Mg", "4g", 0.2064, 0.1459, 0], ["Co", "2b", 0, 0, 0.5], ["Co", "4h", 0.0343, 0.725, 0.5], ["Co", "4h", 0.2173, 0.3974, 0.5], ["Cu", "2c", 0, 0.5, 0], ["B", "4g", 0.115, 0.8703, 0]], "relaxed_in": "r²SCAN", "starting_structure": "a calculated one from the Alexandria database"}, "ground_state": {"method": "r²SCAN", "program": "dft", "energy_above_hull_meV_per_atom": 103, "magnetic_order": "antiferromagnetic"}, "notes_on_the_results": {"notes": ["Those differ slightly, which adds to the error of any difference between the runs, and can by itself fail a check.", "In the calculated order, spins are parallel out to 2.47 Å, and opposed in all of the Co1–Co3 pairs at 2.56 Å and in all of the Co2–Co3 pairs at 2.60 Å. An element's sites are numbered as they come in the structure. The real crystal's pattern can be another.", "It is an altermagnet, of d-wave type. No translation or inversion takes one spin's atoms to the other's, but a twofold screw rotation does. So the two spins' bands are split, with a sign that changes across two surfaces through Γ. Of the orders that were searched, the best that isn't an altermagnet came out no higher than it. That compares the best order of each sort on the structure and k-points of the search's rougher runs, and so leaves out what each gains by relaxing. An order that alternates from cell to cell is no altermagnet. For each of the 7 distinct ways to double the cell, the one that is most like this order was also run, with no atom moved from this order's own relaxed structure. The lowest of those, which alternates across the (010) planes, lies 10 meV per Co higher.", "The splittings leave out spin–orbit coupling, and are between each band and the same band of the other spin at its k-point. A mean splitting is over a mesh of 1,009 k-points that is skewed to keep off the planes where symmetry allows no splitting. The largest splitting found in the top 1 eV of the filled states is 0.21 eV, between −0.22 and −0.01 eV from the Fermi level, at a point near k = (0.27, 0.24, 0.4). Bands are paired in order of energy, which understates a splitting where they cross. By BoltzTraP2, at 300 K and with one relaxation time for both spins, a current is polarised by up to 25%, one way roughly along [1 1 0] and the other way roughly along [1 −1 0]. Here k is in the reciprocal axes of the conventional cell.", "Its class and wave type belong to the distorted crystal, and can be others in space group P4/mbm, with which the relaxation began.", "The remaining notes are on the crystal's structure and ground state.", "The crystal's relaxation began in space group P4/mbm with 20 atoms in the primitive cell, and didn't keep that symmetry.", "Against the structure on which the magnetic orders were first compared, the lowest one's relaxation strains the crystal by up to 3.9% and shifts atoms by up to 0.37 Å."]}, "run_times": {"this_property": ["r²SCAN single point with band energies, 2 runs (20 atoms, 384 k-points, bands at 252 k-points, spin-polarised): 87 s to 1.9 min each on 16 vCPUs (Intel Xeon).", "BoltzTraP2, band interpolation and Boltzmann transport for one spin (20 atoms, 11 bands, 279 irreducible k-points): 2 s on 16 vCPUs (AMD EPYC).", "r²SCAN single point, 6 runs (spin-polarised): from 2.5 min (20 atoms, 320 k-points) to 7.0 min (40 atoms, 160 k-points) on 16 vCPUs (Intel Xeon), summing to 28 min.", "r²SCAN single point, with its SCF unconverged, 2 runs (40 atoms, 160 k-points, spin-polarised): 27 min each on 16 vCPUs (Intel Xeon).", "r²SCAN single point, 2 runs (40 atoms, 160 k-points, spin-polarised): 30 to 33 min each on 32 vCPUs (Intel Xeon).", "Together these used 57 vCPU-hours."]}}